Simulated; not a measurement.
{"material": "Hg₀.₁₈₇₅Cd₀.₈₁₂₅S₀.₇₅Te₀.₂₅/In₀.₀₆₂₅Al₀.₁₈₇₅Ga₀.₇₅Sb on GaSb(110)", "family": "junctions between semiconductors of different families", "design": {"substrate": "GaSb", "face": "110", "first": "Hg0.1875Cd0.8125S0.75Te0.25", "second": "In0.0625Al0.1875Ga0.75Sb"}, "junction": "Hg₀.₁₈₇₅Cd₀.₈₁₂₅S₀.₇₅Te₀.₂₅/In₀.₀₆₂₅Al₀.₁₈₇₅Ga₀.₇₅Sb on GaSb(110)", "substrate": "GaSb", "face": "110", "method": "VASP. Each layer is strained to the substrate's lattice and relaxed in r²SCAN+rVV10. Its band edges are HSE06's, plus the shift that spin–orbit coupling gives the valence edge in r²SCAN. A superlattice of the two, relaxed in r²SCAN, lines them up. An alloy's conduction edge is the centre of its lowest unfolded valley. Its valence edge comes from the centre of its cell's three top levels, split again by the standard three-band formula, with its parents' calculated splitting under this strain and the cell's own strength of spin–orbit coupling.", "check_against_measurements": {"summary": "Against 14 measured junctions between families, the barrier for holes missed by 0.38 eV on average and by up to 0.75. Ten have germanium or its tin alloy as one side, six of them from one laboratory, and all ten steps came out too large in size. Only two join a III–V to a II–VI, and both came out about 0.2 eV too small. The other two, with silicon and copper chloride, came out 0.6 eV too small, and silicon-rich layers were left out of these rules after that was seen. Ten were measured on (001), where the offset depends on the interface's make-up, and all were calculated on (110). Barriers for electrons missed by 0.34 on average, their changes were no better than predicting none, and the gaps weren't scored.", "properties": {"barrier for holes": {"bar": "missed, with values 0.38 eV off on average against a bar of 0.34, though its error in a change is 0.17 where predicting no change has 0.49", "least_change_taken_as_resolved": "0.65 eV"}}, "failed": {"barrier for electrons": "an error in a change of 0.34 eV, against a bar of 0.17 and 0.33 for predicting no change"}}, "limits": "The atoms are at rest and the interfaces abrupt. Each layer is taken as coherent and uniform, whether or not it could be grown so. This method's gaps are mostly too small, by up to about 0.3 eV in cubic III–V compounds, 0.5 in cubic II–VI ones and 0.9 in ZnO, so it can close a narrow gap that is really open. Real interfaces between families mix and dope each other, which is left out. Against the centre of the top levels in cells of 256 atoms, in r²SCAN without spin–orbit coupling, an alloy's valence edge was mostly within 0.04 eV, but up to 0.12 too low in alloys of very unlike anions, whose highest, partly localised level lay up to 0.18 above it. The small cell also mixes the valleys, so the conduction edge can lie 0.3 eV above the cell's lowest level, and is then uncertain by about 0.1.", "definition": "A barrier is the step in energy that a carrier meets in passing from the first layer into the second, as the mean of the superlattice's two interfaces. For electrons it is the second layer's conduction edge less the first's, and for holes the first layer's valence edge less the second's.", "barriers_eV": {"HSE06": {"electrons": 0.986, "holes": -1.174}, "HSE06 with spin–orbit coupling": {"electrons": 0.986, "holes": -1.286}}, "alignment_as_calculated": "of type III (a broken gap), with electrons in the first layer and holes in the second, whose edges overlap by 0.22 eV (within the method's error of touching)", "first_layer": {"material": "Hg0.1875Cd0.8125S0.75Te0.25", "cell": "one special quasirandom structure of 32 atoms", "unstrained_a_by_Vegards_law_A": 6.036, "mean_strain_in_plane_percent": 1.21, "strain_along_growth_axis_percent": -1.38, "mean_tensile_stress_in_plane_GPa": 1.1, "mean_bond_lengths_A": {"Cd–S": 2.567, "Cd–Te": 2.796, "Hg–S": 2.601, "Hg–Te": 2.785}, "band_gap_eV": {"HSE06": 1.165, "HSE06 with spin–orbit coupling": 1.065}, "HSE06_valleys_above_conduction_edge_eV": {"Γ": [0.0], "L": [1.72, 1.67, 1.92, 1.93], "X": [2.48, 2.5, 2.42], "Δ": [2.57, 2.58, 2.52]}, "splitting_of_top_two_valence_bands_from_its_parents_under_this_strain_eV": 0.069, "small_cells_own_highest_level_above_the_valence_edge_eV": 0.082, "structure_before_relaxing": {"cell_A": [[8.639, 0.0, 0.0], [0.0, 12.218, 0.0], [0.0, 0.0, 8.475]], "symbols": ["Cd", "S", "Hg", "S", "Cd", "Te", "Hg", "Te", "Cd", "S", "Hg", "S", "Cd", "Te", "Cd", "S", "Cd", "S", "Cd", "S", "Cd", "S", "Cd", "S", "Cd", "S", "Cd", "S", "Cd", "Te", "Cd", "S"], "positions_A": [[0.0, 0.0, 1.059], [0.0, 1.527, 3.178], [2.16, 3.054, 3.178], [2.16, 4.582, 1.059], [0.0, 0.0, 5.297], [0.0, 1.527, 7.415], [2.16, 3.054, 7.415], [2.16, 4.582, 5.297], [0.0, 6.109, 1.059], [0.0, 7.636, 3.178], [2.16, 9.164, 3.178], [2.16, 10.691, 1.059], [0.0, 6.109, 5.297], [0.0, 7.636, 7.415], [2.16, 9.164, 7.415], [2.16, 10.691, 5.297], [4.32, 0.0, 1.059], [4.32, 1.527, 3.178], [6.48, 3.054, 3.178], [6.48, 4.582, 1.059], [4.32, 0.0, 5.297], [4.32, 1.527, 7.415], [6.48, 3.054, 7.415], [6.48, 4.582, 5.297], [4.32, 6.109, 1.059], [4.32, 7.636, 3.178], [6.48, 9.164, 3.178], [6.48, 10.691, 1.059], [4.32, 6.109, 5.297], [4.32, 7.636, 7.415], [6.48, 9.164, 7.415], [6.48, 10.691, 5.297]]}, "structure_after_relaxing": {"cell_A": [[8.639, 0.0, 0.0], [0.0, 12.218, 0.0], [0.0, 0.0, 8.418]], "symbols": ["Cd", "S", "Hg", "S", "Cd", "Te", "Hg", "Te", "Cd", "S", "Hg", "S", "Cd", "Te", "Cd", "S", "Cd", "S", "Cd", "S", "Cd", "S", "Cd", "S", "Cd", "S", "Cd", "S", "Cd", "Te", "Cd", "S"], "positions_A": [[0.007, -0.166, 1.193], [-0.059, 1.48, 3.127], [2.145, 2.787, 3.119], [2.178, 4.548, 1.167], [0.0, -0.127, 5.1], [-0.048, 1.495, 7.377], [2.285, 3.025, 7.501], [2.184, 4.61, 5.206], [0.013, 5.946, 1.185], [-0.043, 7.687, 3.109], [2.174, 9.062, 3.163], [2.202, 10.75, 1.135], [-0.179, 6.123, 5.126], [-0.016, 7.708, 7.41], [2.166, 9.451, 7.346], [2.198, 10.77, 5.16], [4.325, -0.004, 1.065], [4.368, 1.488, 3.133], [6.474, 2.96, 3.135], [6.458, 4.556, 1.124], [4.326, 0.03, 5.237], [4.37, 1.482, 7.38], [6.326, 3.171, 7.376], [6.462, 4.527, 5.184], [4.304, 5.971, 1.205], [4.367, 7.697, 3.102], [6.47, 9.159, 3.13], [6.445, 10.768, 1.145], [4.507, 6.157, 5.104], [4.341, 7.701, 7.409], [6.479, 9.485, 7.375], [6.445, 10.754, 5.163]]}}, "second_layer": {"material": "In0.0625Al0.1875Ga0.75Sb", "cell": "one special quasirandom structure of 32 atoms", "unstrained_a_by_Vegards_law_A": 6.146, "mean_strain_in_plane_percent": -0.6, "strain_along_growth_axis_percent": 0.37, "mean_tensile_stress_in_plane_GPa": -0.7, "mean_bond_lengths_A": {"Al–Sb": 2.657, "Ga–Sb": 2.644, "In–Sb": 2.769}, "band_gap_eV": {"HSE06": 0.976, "HSE06 with spin–orbit coupling": 0.765}, "HSE06_valleys_above_conduction_edge_eV": {"Γ": [0.0], "L": [0.16, 0.18, 0.1, 0.1], "Δ": [0.42, 0.41, 0.36], "X": [0.5, 0.5, 0.43]}, "splitting_of_top_two_valence_bands_from_its_parents_under_this_strain_eV": 0.049, "small_cells_own_highest_level_above_the_valence_edge_eV": -0.003, "structure_before_relaxing": {"cell_A": [[8.639, 0.0, 0.0], [0.0, 12.218, 0.0], [0.0, 0.0, 8.723]], "symbols": ["In", "Sb", "Ga", "Sb", "Ga", "Sb", "Al", "Sb", "Ga", "Sb", "Ga", "Sb", "Ga", "Sb", "Al", "Sb", "Ga", "Sb", "Ga", "Sb", "Ga", "Sb", "Al", "Sb", "Ga", "Sb", "Ga", "Sb", "Ga", "Sb", "Ga", "Sb"], "positions_A": [[0.0, 0.0, 1.09], [0.0, 1.527, 3.271], [2.16, 3.054, 3.271], [2.16, 4.582, 1.09], [0.0, 0.0, 5.452], [0.0, 1.527, 7.633], [2.16, 3.054, 7.633], [2.16, 4.582, 5.452], [0.0, 6.109, 1.09], [0.0, 7.636, 3.271], [2.16, 9.164, 3.271], [2.16, 10.691, 1.09], [0.0, 6.109, 5.452], [0.0, 7.636, 7.633], [2.16, 9.164, 7.633], [2.16, 10.691, 5.452], [4.32, 0.0, 1.09], [4.32, 1.527, 3.271], [6.48, 3.054, 3.271], [6.48, 4.582, 1.09], [4.32, 0.0, 5.452], [4.32, 1.527, 7.633], [6.48, 3.054, 7.633], [6.48, 4.582, 5.452], [4.32, 6.109, 1.09], [4.32, 7.636, 3.271], [6.48, 9.164, 3.271], [6.48, 10.691, 1.09], [4.32, 6.109, 5.452], [4.32, 7.636, 7.633], [6.48, 9.164, 7.633], [6.48, 10.691, 5.452]]}, "structure_after_relaxing": {"cell_A": [[8.639, 0.0, 0.0], [0.0, 12.218, 0.0], [0.0, 0.0, 8.724]], "symbols": ["In", "Sb", "Ga", "Sb", "Ga", "Sb", "Al", "Sb", "Ga", "Sb", "Ga", "Sb", "Ga", "Sb", "Al", "Sb", "Ga", "Sb", "Ga", "Sb", "Ga", "Sb", "Al", "Sb", "Ga", "Sb", "Ga", "Sb", "Ga", "Sb", "Ga", "Sb"], "positions_A": [[0.0, 0.007, 1.093], [-0.001, 1.607, 3.355], [2.18, 3.086, 3.289], [2.16, 4.586, 1.101], [-0.003, 0.001, 5.439], [0.001, 1.587, 7.538], [2.18, 3.079, 7.621], [2.174, 4.61, 5.447], [-0.003, 6.117, 1.1], [-0.0, 7.64, 3.272], [2.176, 9.145, 3.288], [2.246, 10.612, 1.101], [-0.003, 6.12, 5.445], [-0.011, 7.624, 7.634], [2.171, 9.146, 7.616], [2.159, 10.692, 5.439], [4.324, -0.004, 1.1], [4.323, 1.526, 3.272], [6.461, 3.085, 3.288], [6.48, 4.582, 1.103], [4.322, -0.0, 5.445], [4.321, 1.503, 7.636], [6.462, 3.078, 7.621], [6.466, 4.605, 5.444], [4.322, 6.114, 1.099], [4.32, 7.615, 3.285], [6.464, 9.144, 3.287], [6.398, 10.605, 1.091], [4.323, 6.118, 5.445], [4.323, 7.6, 7.62], [6.46, 9.14, 7.615], [6.479, 10.683, 5.449]]}}, "superlattice_before_relaxing": {"cell_A": [[8.639, 0.0, 0.0], [0.0, 12.218, 0.0], [0.0, 0.0, 34.283]], "symbols": ["Cd", "S", "Hg", "S", "Cd", "Te", "Hg", "Te", "Cd", "S", "Hg", "S", "Cd", "Te", "Cd", "S", "Cd", "S", "Cd", "S", "Cd", "S", "Cd", "S", "Cd", "S", "Cd", "S", "Cd", "Te", "Cd", "S", "Cd", "S", "Hg", "S", "Cd", "Te", "Hg", "Te", "Cd", "S", "Hg", "S", "Cd", "Te", "Cd", "S", "Cd", "S", "Cd", "S", "Cd", "S", "Cd", "S", "Cd", "S", "Cd", "S", "Cd", "Te", "Cd", "S", "In", "Sb", "Ga", "Sb", "Ga", "Sb", "Al", "Sb", "Ga", "Sb", "Ga", "Sb", "Ga", "Sb", "Al", "Sb", "Ga", "Sb", "Ga", "Sb", "Ga", "Sb", "Al", "Sb", "Ga", "Sb", "Ga", "Sb", "Ga", "Sb", "Ga", "Sb", "In", "Sb", "Ga", "Sb", "Ga", "Sb", "Al", "Sb", "Ga", "Sb", "Ga", "Sb", "Ga", "Sb", "Al", "Sb", "Ga", "Sb", "Ga", "Sb", "Ga", "Sb", "Al", "Sb", "Ga", "Sb", "Ga", "Sb", "Ga", "Sb", "Ga", "Sb"], "positions_A": [[0.007, 12.052, 1.193], [8.581, 1.48, 3.127], [2.145, 2.787, 3.119], [2.178, 4.548, 1.167], [0.0, 12.091, 5.1], [8.592, 1.495, 7.377], [2.285, 3.025, 7.501], [2.184, 4.61, 5.206], [0.013, 5.946, 1.185], [8.596, 7.687, 3.109], [2.174, 9.062, 3.163], [2.202, 10.75, 1.135], [8.46, 6.123, 5.126], [8.623, 7.708, 7.41], [2.166, 9.451, 7.346], [2.198, 10.77, 5.16], [4.325, 12.214, 1.065], [4.368, 1.488, 3.133], [6.474, 2.96, 3.135], [6.458, 4.556, 1.124], [4.326, 0.03, 5.237], [4.37, 1.482, 7.38], [6.326, 3.171, 7.376], [6.462, 4.527, 5.184], [4.304, 5.971, 1.205], [4.367, 7.697, 3.102], [6.47, 9.159, 3.13], [6.445, 10.768, 1.145], [4.507, 6.157, 5.104], [4.341, 7.701, 7.409], [6.479, 9.485, 7.375], [6.445, 10.754, 5.163], [0.007, 12.052, 9.611], [8.581, 1.48, 11.545], [2.145, 2.787, 11.537], [2.178, 4.548, 9.585], [0.0, 12.091, 13.518], [8.592, 1.495, 15.795], [2.285, 3.025, 15.919], [2.184, 4.61, 13.624], [0.013, 5.946, 9.603], [8.596, 7.687, 11.527], [2.174, 9.062, 11.581], [2.202, 10.75, 9.553], [8.46, 6.123, 13.544], [8.623, 7.708, 15.828], [2.166, 9.451, 15.764], [2.198, 10.77, 13.578], [4.325, 12.214, 9.484], [4.368, 1.488, 11.551], [6.474, 2.96, 11.554], [6.458, 4.556, 9.542], [4.326, 0.03, 13.655], [4.37, 1.482, 15.798], [6.326, 3.171, 15.794], [6.462, 4.527, 13.602], [4.304, 5.971, 9.623], [4.367, 7.697, 11.52], [6.47, 9.159, 11.548], [6.445, 10.768, 9.563], [4.507, 6.157, 13.522], [4.341, 7.701, 15.827], [6.479, 9.485, 15.793], [6.445, 10.754, 13.581], [0.0, 0.007, 17.929], [8.639, 1.607, 20.191], [2.18, 3.086, 20.125], [2.16, 4.586, 17.937], [8.637, 0.001, 22.275], [0.001, 1.587, 24.374], [2.18, 3.079, 24.457], [2.174, 4.61, 22.283], [8.636, 6.117, 17.936], [8.639, 7.64, 20.108], [2.176, 9.145, 20.125], [2.246, 10.612, 17.937], [8.636, 6.12, 22.281], [8.628, 7.624, 24.47], [2.171, 9.146, 24.452], [2.159, 10.692, 22.276], [4.324, 12.214, 17.936], [4.323, 1.526, 20.109], [6.461, 3.085, 20.124], [6.48, 4.582, 17.939], [4.322, 12.218, 22.282], [4.321, 1.503, 24.472], [6.462, 3.078, 24.457], [6.466, 4.605, 22.28], [4.322, 6.114, 17.935], [4.32, 7.615, 20.121], [6.464, 9.144, 20.123], [6.398, 10.605, 17.927], [4.323, 6.118, 22.281], [4.323, 7.6, 24.456], [6.46, 9.14, 24.451], [6.479, 10.683, 22.285], [0.0, 0.007, 26.653], [8.639, 1.607, 28.915], [2.18, 3.086, 28.848], [2.16, 4.586, 26.661], [8.637, 0.001, 30.999], [0.001, 1.587, 33.098], [2.18, 3.079, 33.18], [2.174, 4.61, 31.006], [8.636, 6.117, 26.659], [8.639, 7.64, 28.832], [2.176, 9.145, 28.848], [2.246, 10.612, 26.661], [8.636, 6.12, 31.004], [8.628, 7.624, 33.193], [2.171, 9.146, 33.175], [2.159, 10.692, 30.999], [4.324, 12.214, 26.66], [4.323, 1.526, 28.832], [6.461, 3.085, 28.848], [6.48, 4.582, 26.663], [4.322, 12.218, 31.005], [4.321, 1.503, 33.195], [6.462, 3.078, 33.18], [6.466, 4.605, 31.004], [4.322, 6.114, 26.659], [4.32, 7.615, 28.845], [6.464, 9.144, 28.847], [6.398, 10.605, 26.65], [4.323, 6.118, 31.004], [4.323, 7.6, 33.18], [6.46, 9.14, 33.175], [6.479, 10.683, 31.008]]}, "superlattice_after_relaxing": {"cell_A": [[8.639, 0.0, 0.0], [0.0, 12.218, 0.0], [0.0, 0.0, 34.283]], "symbols": ["Cd", "S", "Hg", "S", "Cd", "Te", "Hg", "Te", "Cd", "S", "Hg", "S", "Cd", "Te", "Cd", "S", "Cd", "S", "Cd", "S", "Cd", "S", "Cd", "S", "Cd", "S", "Cd", "S", "Cd", "Te", "Cd", "S", "Cd", "S", "Hg", "S", "Cd", "Te", "Hg", "Te", "Cd", "S", "Hg", "S", "Cd", "Te", "Cd", "S", "Cd", "S", "Cd", "S", "Cd", "S", "Cd", "S", "Cd", "S", "Cd", "S", "Cd", "Te", "Cd", "S", "In", "Sb", "Ga", "Sb", "Ga", "Sb", "Al", "Sb", "Ga", "Sb", "Ga", "Sb", "Ga", "Sb", "Al", "Sb", "Ga", "Sb", "Ga", "Sb", "Ga", "Sb", "Al", "Sb", "Ga", "Sb", "Ga", "Sb", "Ga", "Sb", "Ga", "Sb", "In", "Sb", "Ga", "Sb", "Ga", "Sb", "Al", "Sb", "Ga", "Sb", "Ga", "Sb", "Ga", "Sb", "Al", "Sb", "Ga", "Sb", "Ga", "Sb", "Ga", "Sb", "Al", "Sb", "Ga", "Sb", "Ga", "Sb", "Ga", "Sb", "Ga", "Sb"], "positions_A": [[-0.008, 11.985, 0.918], [8.578, 1.242, 3.018], [2.152, 2.535, 2.991], [2.161, 4.405, 0.998], [0.001, 11.882, 5.013], [8.599, 1.283, 7.288], [2.278, 2.84, 7.39], [2.192, 4.38, 5.057], [0.012, 5.941, 0.97], [8.589, 7.475, 3.065], [2.168, 8.803, 3.155], [2.162, 10.512, 1.034], [8.46, 5.882, 5.058], [8.627, 7.467, 7.343], [2.165, 9.215, 7.255], [2.201, 10.557, 5.081], [4.332, 12.008, 0.946], [4.377, 1.237, 3.083], [6.474, 2.727, 3.047], [6.482, 4.41, 1.038], [4.331, -0.176, 5.21], [4.358, 1.273, 7.34], [6.324, 2.945, 7.289], [6.457, 4.298, 5.086], [4.31, 5.921, 0.949], [4.378, 7.487, 3.013], [6.478, 8.964, 3.044], [6.482, 10.517, 0.977], [4.512, 5.939, 5.008], [4.338, 7.461, 7.327], [6.48, 9.24, 7.276], [6.447, 10.543, 5.078], [0.005, 11.835, 9.524], [8.579, 1.241, 11.469], [2.138, 2.558, 11.447], [2.179, 4.324, 9.495], [-0.004, 11.855, 13.461], [8.635, 1.457, 15.603], [2.323, 3.055, 16.089], [2.196, 4.342, 13.557], [0.01, 5.725, 9.558], [8.594, 7.452, 11.494], [2.162, 8.838, 11.464], [2.199, 10.526, 9.452], [8.483, 5.843, 13.497], [8.619, 7.526, 15.751], [2.177, 9.29, 15.674], [2.196, 10.543, 13.457], [4.327, 11.992, 9.446], [4.364, 1.25, 11.524], [6.471, 2.718, 11.446], [6.457, 4.332, 9.45], [4.315, -0.198, 13.653], [4.331, 1.312, 15.821], [6.292, 3.04, 15.722], [6.455, 4.303, 13.469], [4.307, 5.753, 9.567], [4.365, 7.478, 11.466], [6.473, 8.937, 11.449], [6.448, 10.538, 9.46], [4.487, 5.894, 13.44], [4.336, 7.486, 15.753], [6.458, 9.331, 15.724], [6.437, 10.535, 13.477], [-0.005, 0.145, 18.071], [8.636, 1.833, 20.267], [2.185, 3.287, 20.316], [2.179, 4.781, 18.163], [8.638, 0.208, 22.339], [0.002, 1.796, 24.442], [2.179, 3.284, 24.581], [2.168, 4.838, 22.432], [8.594, 6.206, 18.056], [8.635, 7.859, 20.142], [2.183, 9.373, 20.169], [2.268, 10.819, 17.971], [8.635, 6.353, 22.338], [8.629, 7.847, 24.53], [2.172, 9.366, 24.544], [2.156, 10.891, 22.348], [4.321, 12.434, 17.932], [4.32, 1.746, 20.128], [6.453, 3.302, 20.227], [6.454, 4.679, 17.986], [4.321, 12.415, 22.297], [4.32, 1.711, 24.496], [6.463, 3.287, 24.55], [6.471, 4.825, 22.376], [4.362, 6.248, 18.104], [4.324, 7.84, 20.209], [6.457, 9.374, 20.216], [6.367, 10.823, 18.029], [4.324, 6.331, 22.365], [4.325, 7.821, 24.533], [6.461, 9.36, 24.558], [6.483, 10.891, 22.384], [0.001, 0.22, 26.726], [8.639, 1.83, 28.983], [2.183, 3.305, 28.972], [2.161, 4.796, 26.774], [8.643, 0.243, 31.07], [0.006, 1.707, 33.244], [2.161, 3.239, 33.32], [2.169, 4.811, 31.145], [8.637, 6.326, 26.707], [8.64, 7.856, 28.869], [2.18, 9.361, 28.971], [2.249, 10.824, 26.763], [8.642, 6.334, 31.023], [8.656, 7.808, 33.206], [2.16, 9.368, 33.338], [2.161, 10.918, 31.132], [4.324, 12.431, 26.692], [4.323, 1.745, 28.863], [6.459, 3.308, 28.975], [6.48, 4.788, 26.764], [4.32, 12.455, 31.031], [4.318, 1.704, 33.222], [6.483, 3.228, 33.345], [6.474, 4.81, 31.163], [4.324, 6.322, 26.722], [4.322, 7.821, 28.901], [6.463, 9.359, 28.962], [6.396, 10.821, 26.756], [4.321, 6.334, 31.058], [4.307, 7.819, 33.218], [6.483, 9.292, 33.241], [6.482, 10.918, 31.118]]}, "run_times": ["r²SCAN+rVV10 relaxation of a strained layer in VASP, 2 runs (32 atoms): 2,027 to 3,001 s each on 16 vCPUs (AMD EPYC).", "r²SCAN and HSE06 levels of a strained layer in VASP, 2 runs (32 atoms): 2,280 to 3,135 s each on 16 vCPUs (AMD EPYC).", "r²SCAN levels of a strained layer, without and with spin–orbit coupling, in VASP, 2 runs (32 atoms): 1,039 to 1,188 s each on 16 vCPUs (AMD EPYC).", "r²SCAN relaxation of the superlattice in VASP, 2 runs (128 atoms): 2,437 to 4,720 s each on 60 vCPUs (AMD EPYC)."]}